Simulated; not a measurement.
{"formula": "USi3", "space_group": "Pm-3m", "property": "a structure, formation energy and energy above competing phases from up to four learned potentials", "method": {"name": "a look by learned potentials, starting from the crystal as relaxed in r²SCAN", "program": "UPET 0.3.1; MACE 0.3.16; ASE 3.30", "run_in": "the learned potential PET-OMATPES", "as_run": ["Learned potentials relaxed the crystal again, with its symmetry kept, so the structure and all values here come from their relaxations and not from DFT's. They give no moments and no gap. This is PET-OMATPES's structure."], "in_general": "Up to four learned potentials, and not DFT, relax the crystal, its elements and its likeliest competing phases: PET-MAD 1.6 and PET-OMATPES, which learned r²SCAN, and PET-OMat and MACE-MPA-0, which learned PBE. The first that suits it gives the values. None has dispersion or tells magnetic orders apart. For nine in ten dense, nonmagnetic crystals, volume was within 1% of r²SCAN's, and energy above competing phases within 25 meV per atom. ASE relaxes each structure, and our own scripts compare their energies. A gas is taken as a solid, with a fixed correction to r²SCAN's gas in the potentials that learned that functional."}, "notes": ["potential | learned from | space group | volume (Å³ per atom) | formation energy (eV per atom) | height above the lowest mixture (meV per atom)", "PET-MAD is left out, since it didn't learn U soundly.", "Fixed settings of the potentials' relaxations of a crystal and its competing phases, unless a run says otherwise: BFGS moves the atoms and the cell together, in steps of up to 0.15 Å, until the forces are under 0.003 eV/Å or ten energies in a row lie within 0.04 meV per atom. It stops after 300 steps, or fewer in a cell of over 20 atoms, and has then settled only if its energy moved by under 2 meV per atom in the last fifth of those steps."], "values": {"volume_in_a_learned_potential_at_its_own_relaxed_structure_in_Å³_per_atom": 16.08, "formation_energy_in_a_learned_potential_at_its_own_relaxed_structures_in_eV_per_atom": -0.285, "energy_above_competing_phases_in_a_learned_potential_at_its_own_relaxed_structures_in_meV_per_atom": 25}, "structure": {"cell": {"a": 4.026}, "sites": [["U", "1a", 0, 0, 0], ["Si", "3c", 0, 0.5, 0.5]], "relaxed_in": "r²SCAN", "starting_structure": "a measured one from the Crystallography Open Database"}, "notes_on_the_results": {"notes": ["Learned potentials relaxed the crystal again, with its symmetry kept, so the structure and all values here come from their relaxations and not from DFT's. They give no moments and no gap. This is PET-OMATPES's structure.", "Relaxed USi₃: space group Pm-3m, 4 atoms in the primitive cell, 16.08 Å³ per atom, 8.32 g/cm³", "{\"group\": \"Pm-3m\", \"cell\": {\"a\": 4.006}, \"sites\": [[\"U\", \"1a\", 0, 0, 0], [\"Si\", \"3c\", 0, 0.5, 0.5]]}", "Neighbours: U has 12 Si at 2.83 Å [cuboctahedron]. Si has 4 U at 2.83 Å and 8 Si at 2.83 Å [cuboctahedron].", "PET-OMATPES | r²SCAN | Pm-3m | 16.08 | −0.285 | 25", "PET-OMat | PBE | Pm-3m | 16.23 | −0.366 | −114", "MACE-MPA-0 | PBE | Pm-3m | 16.33 | −0.380 | −141", "Each potential's energies are on its own scale. It relaxed the elements too, and the listed phases that were likeliest to compete: 3 compounds of other formulas. In PET-OMATPES the energy above these competing phases is 25 meV per atom, which is the height above the mixture.", "In each potential, the lowest mixture is 75% USi₂ (from the Materials Project, space group P6/mmm) and 25% elemental Si (space group Fd-3m), by atoms.", "Relaxing the crystal took 2 steps in PET-OMATPES (from PET-OMat's result), 2 steps in PET-OMat and 2 steps in MACE-MPA-0."]}, "run_times": {"this_calculation": ["The learned potentials MACE-MPA-0, PET-OMat and PET-OMATPES, relaxation in each, 7 runs: from 12 s (4 atoms) to 30 s (6 atoms) on 4 vCPUs, summing to 2.6 min.", "The learned potentials MACE-MPA-0, PET-MAD, PET-OMat and PET-OMATPES, relaxation in each (2 atoms): 22 s on 4 vCPUs (AMD EPYC).", "Together these used 12 vCPU-minutes."]}}